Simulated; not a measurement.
{"step": "SiI2N(CH3)2* → SiIN(CH3)2* + I*", "face": "tetragonal MoSi₂(110)", "about": "Part of a network of reactions for the thermal atomic layer deposition of MoSi2 on itself. The slab was cut from the crystal at rev-vdW-DF2's lattice (a = 3.215, c = 7.867 Å), and is 6.8 Å thick, with its lowest 50% of atoms held and Mo and Si outermost. In rev-vdW-DF2 its surface energy is 8% above that of the lowest face that was tried, (112), at chemical potentials midway between those of the film's equilibria with its two neighbouring solids. In rev-vdW-DF2's tests of this slab with Cl, CO and an adatom, a finer k-mesh than the energies' moved an energy of adsorption by up to 0.005 eV (0.2%), a wider cell (where the site was the same) by 0.007 eV (0.3%), and more held layers by 0.04 eV (2.1%), where the percentages are of those energies' mean size. The film is taken to be this form of the crystal, though it may grow in another, or be amorphous.", "method": "Plane-wave PAW DFT in our DFT code. rev-vdW-DF2 made the structures and vibrations, from starts that learned potentials proposed, and r²SCAN+rVV10, optB88-vdW and RPBE are single points on those structures. optB88-vdW is close kin to rev-vdW-DF2, so their agreement shows little, and RPBE has no dispersion, so it binds large fragments too weakly. A star marks what is adsorbed. Each fragment is alone in its cell on a clean face, where a film that grows is crowded and rough. Energies are electronic, with no zero-point energy unless they say so. The slab is Mo28Si56, with its lowest 42 atoms held, in a cell of 1.25 nm² by 25 Å, with a dipole correction. Its k-mesh is 2×2 shifted for structures and 3×3 for energies, which are extrapolated from a Gaussian smearing of 0.2 eV. Each energy had a search for lower electronic states. rev-vdW-DF2's also tested for a magnet, and the other methods have spin only where it found one. Wavenumbers are with the slab held still, so by the reduced mass the stretch of a bond to one of its atoms is too low, by up to about half where that atom is much the lighter. Reactants and products are each at their lowest found, and apart, from runs that aren't among those timed here. Atoms count as bonded within 1.22 times the sum of their covalent radii plus 0.1 Å, and hollows of different stacking aren't told apart.", "search": "The learned potential PET-MAD began 18 scans and 40 guesses with the bonds half made, and refined the lowest, which it also tried at 24 other places. Another learned potential climbed from 32 copies of the lowest tops. DFT tried 4 of the lowest paths, and a lower one may exist. Moves between sites and conformers are taken to be faster than the step. One calculator jumped between all these structures, which is the likely cause of any warning on its trajectory's energy.", "known_errors": ["Against 15 barriers of small molecules on Ru, Rh, Ir and NiAl, derived from measurements (three are those of functionals that match molecular beams, one of them RPBE), the mean absolute error was 0.41 eV (46% of the mean size) in rev-vdW-DF2, 0.50 (55%) in r²SCAN+rVV10, 0.35 (39%) in optB88-vdW and 0.16 (18%) in RPBE. On average rev-vdW-DF2 put the 7 from the gas 0.56 eV (77%) too low, the 5 splittings on the surface 0.29 eV (31%) too low and the 3 recombinations 0.28 eV (22%) too high. In rev-vdW-DF2, 29 differences between them of over 0.2 eV (0.87 on average) were 58% off, and 86% had the right sign. So rev-vdW-DF2 missed our pass mark (0.2 eV and 25%, with differences under 50% off and 85% right in sign). RPBE met it. Trends between faces are barely tested. No measured case had a halogen, a precursor or a large ligand, or was on Mo or a silicide.", "A random 162 steps were searched again on PET-MAD alone, about three times as hard and from another seed. In rev-vdW-DF2 its top was over 0.1 eV lower (about 14% of a typical barrier) in 24, and that much higher in 11. Only 10 of the lower ones were converged saddles that lead to the products, and those were at most 0.5 eV lower.", "As a test of the program alone, VASP made r²SCAN+rVV10 single points on the same structures for 1099 steps of smaller fragments without spin. Its barriers differed from our DFT code's by a mean 0.004 eV (0.6% of their mean size), and by at most 0.03."], "outcome": "In DFT a rough band between a minimum of the reactants and one of the products showed no saddle above both, so the top is the highest minimum on it.", "top_above_the_reactants_eV": {"rev-vdW-DF2": 0.01, "r²SCAN+rVV10": 0.0, "optB88-vdW": -0.02, "RPBE": 0.01, "range": "0.03 eV, of values near zero (0.03 eV without RPBE)"}, "rates": {"about": "By transition-state theory, at kT/h over the highest in free energy of the top and the two sides, with no tunnelling, diffusion or count of equivalent paths. Where two fragments meet, a constant is per site, and is to be multiplied by both coverages. The adsorbate's atoms vibrate harmonically on a rigid slab, with imaginary modes and those under 50 cm⁻¹ raised to that, which understates the entropy of what is loosely bound.", "°C": [200, 300, 400], "forward": {"rev-vdW-DF2_zero_point_change_to_the_top_eV": 0.01, "rev-vdW-DF2_prefactor_over_the_top_at_300_°C_per_s": "6.8e+12", "log10_rate_constant_per_s": {"rev-vdW-DF2": [12.5, 12.6, 12.5], "r²SCAN+rVV10": [12.6, 12.5, 12.4], "optB88-vdW": [12.8, 12.9, 12.7], "RPBE": [9.6, 10.0, 10.3], "range": [3.2, 2.9, 2.4], "range_without_RPBE": [0.3, 0.4, 0.3]}}, "backward": {"rev-vdW-DF2_zero_point_change_to_the_top_eV": -0.01, "rev-vdW-DF2_prefactor_over_the_top_at_300_°C_per_s": "1.8e+14", "log10_rate_constant_per_s": {"rev-vdW-DF2": [12.7, 13.1, 13.1], "r²SCAN+rVV10": [13.0, 13.1, 13.1], "optB88-vdW": [12.7, 13.1, 13.1], "RPBE": [13.0, 13.1, 13.1], "range": [0.3, 0.0, 0.0], "range_without_RPBE": [0.3, 0.0, 0.0]}}}, "in_rev-vdW-DF2": {"apart": {"SiI2N(CH3)2*": "Si to 1 Mo and 1 Si; I to 1 Mo (×2)", "SiIN(CH3)2*": "N to 1 Mo; Si to 1 Mo and 2 Si; I to 1 Mo", "I*": "I to 1 Mo"}, "along_the_path": {"before": {"eV_against_the_top_on_the_structures_mesh": -0.01, "parting_Si10–I11_Å": 3.01, "bonded": "Si to 1 Mo and 1 Si; I to 1 Mo (×2)"}, "top": {"eV_against_the_top_on_the_structures_mesh": 0.0, "parting_Si10–I11_Å": 3.68, "bonded": "Si to 1 Mo; I to 1 Mo (×2)"}, "after": {"eV_against_the_top_on_the_structures_mesh": 0.0, "parting_Si10–I11_Å": 3.68, "bonded": "Si to 1 Mo; I to 1 Mo (×2)"}}, "at_the_top": {"bonds_to_the_slab_Å": {"Si10–Mo(s)": [2.42], "I11–Mo(s)": [2.81], "I12–Mo(s)": [2.89]}, "own_bonds_Å": {"C1–N5": 1.46, "N5–C6": 1.47, "N5–Si10": 1.71, "Si10–I12": 2.73}, "bader_charge_e": -0.45, "bader_charges_e": {"C1": 0.35, "N5": -1.45, "C6": 0.32, "Si10": 1.07, "I11": -0.46, "I12": -0.36}, "work_function_eV": {"clean": 4.45, "with_it": 4.19}, "d_band_centre_of_the_bonded_atoms_when_clean_eV": -0.11, "largest_move_of_a_slab_atom_Å": 0.14, "wavenumbers_cm-1": "14 34 37 52 64 67 95 109 114 132 142 165 211 227 290 337 399 672 964 1046 1071 1120 1142 1266 1392 1418 1422 1435 1439 1461 2897 2906 2947 2953 3000 3036", "structure_Å": "C1 0.00 0.00 5.04; H2 0.80 -0.05 5.80; H3 -0.38 -1.01 4.86; H4 -0.83 0.60 5.46; N5 0.48 0.61 3.81; C6 0.82 2.02 3.97; H7 -0.06 2.60 4.30; H8 1.18 2.44 3.02; H9 1.62 2.14 4.73; Si10 0.48 -0.03 2.22; I11 -3.14 -0.46 2.75; I12 0.27 -2.70 2.70; Mo(s) 0.81 0.77 -0.04; Mo(s) -3.44 -0.61 -0.04; Mo(s) -0.01 -3.55 -0.05"}}, "notes": ["In RPBE the top lies below the reactants or the products, so the barrier is only the rise to the higher of those."], "run_times": ["a search for a fragment's poses with the learned potential PET-MAD (96 atoms): 767 s on 16 vCPUs (AMD EPYC).", "a search for a step's saddles with the learned potential PET-MAD (96 atoms): 1,488 s on 16 vCPUs (Intel Xeon).", "rev-vdW-DF2 search for a saddle and its ends in our DFT code, with the learned potential PET-MAD choosing the steps, 2 runs (96 atoms): 687 to 1,224 s each on 16 vCPUs (AMD EPYC, Intel Xeon).", "rev-vdW-DF2 relaxation of a slab in our DFT code (84 atoms): 23 s on 16 vCPUs (AMD EPYC).", "rev-vdW-DF2 single point on a slab in our DFT code, with a search for lower electronic states, 3 runs (84 to 96 atoms): 23 to 352 s each on 16 vCPUs (AMD EPYC).", "r²SCAN+rVV10 single point on a slab in our DFT code, with a search for lower electronic states, 2 runs (84 to 96 atoms): 89 to 172 s each on 16 vCPUs (AMD EPYC).", "optB88-vdW single point on a slab in our DFT code, with a search for lower electronic states, 2 runs (84 to 96 atoms): 34 to 62 s each on 16 vCPUs (AMD EPYC, Intel Xeon).", "RPBE single point on a slab in our DFT code, with a search for lower electronic states, 2 runs (84 to 96 atoms): 37 to 113 s each on 16 vCPUs (AMD EPYC, Intel Xeon).", "searches for saddles and their ends with a learned potential, and not DFT (96 atoms): 27 s on one shared H100.", "rev-vdW-DF2 force constants of an adsorbate by finite differences in our DFT code, 2 runs (96 atoms): 921 to 1,892 s each on 16 vCPUs (Intel Xeon)."]}